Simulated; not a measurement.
{"series": "WOI2* → WI2* + O*, on the clean faces of conductors", "what_changes": "the face", "about": "These values are gathered from the members' own records, and the series may have further members that aren't given here. A pair of members is compared in the methods that have both. The methods disagree on it if two put it in opposite orders, each by more than any stated margin, and it's otherwise too close to tell if one is within that margin. Signs are counted likewise. A percentage is null where the mean size is within the margin. Agreement between methods doesn't show that they're right.", "quantities": [{"quantity": "the reaction's energy, in eV", "methods_and_checks": ["Plane-wave PAW DFT. rev-vdW-DF2 made the structures and vibrations, from starts that learned potentials proposed, and r²SCAN+rVV10, optB88-vdW and RPBE are single points on those structures. optB88-vdW is close kin to rev-vdW-DF2, so their agreement shows little, and RPBE has no dispersion, so it binds large fragments too weakly. A star marks what is adsorbed. Each fragment is alone in its cell on a clean face, where a film that grows is crowded and rough. Energies are electronic, with no zero-point energy unless they say so. Against 9 binding energies of H, O and small molecules on Ru, Rh and Ir, derived from measurements, the mean absolute error was 0.33 eV (29% of the mean size) in rev-vdW-DF2, 0.49 (43%) in r²SCAN+rVV10, 0.33 (29%) in optB88-vdW and 0.29 (25%) in RPBE. In rev-vdW-DF2, all of them were too strong. RPBE's error is mostly that of NH₃ and two alkanes, which it binds too weakly or not at all. In rev-vdW-DF2, 7 differences between them of over 0.2 eV (0.61 on average) were 25% off, and 100% had the right sign. So rev-vdW-DF2 missed our pass mark (0.2 eV and 25%, with differences under 50% off and 85% right in sign). Trends between faces are barely tested. No measured case had a halogen, a precursor or a large ligand, or was on Mo or a compound. In all 26 whole reactions that were checked against tabulated enthalpies (of metal halides, carbonyls and RuO₄), all four methods put the way from the gaseous precursor to the film too far uphill, by a mean 1.6 to 1.9 eV a molecule (47% to 57% of the mean size). Their spread doesn't show this error, and how it's shared among the steps is unknown."], "members": [{"member": "W(110)", "note": "WI2* is 0.16 eV higher in rev-vdW-DF2 in the lowest pose found with no bond past the usual limit.", "rev-vdW-DF2": -0.65, "r²SCAN+rVV10": -0.83, "optB88-vdW": -0.57, "RPBE": -0.49}, {"member": "tetragonal WSi₂(112)", "note": "WOI2* moves an atom of the slab by 0.93 Å, so it doesn't simply lie on the face as that was cut. O* moves distant atoms of the slab by up to 0.49 Å, so its energy may include a change of the face itself.", "rev-vdW-DF2": -0.45, "r²SCAN+rVV10": -0.68, "optB88-vdW": -0.41, "RPBE": -0.63}], "agreement": {"margin": 0.05, "all methods but RPBE": {"on_each_member's_sign": {"agree": 2, "disagree": 0}, "on_each_pair's_order": {"agree": 1, "disagree": 0}}, "all methods": {"on_each_member's_sign": {"agree": 2, "disagree": 0}, "on_each_pair's_order": {"agree": 0, "disagree": 1}}, "r²SCAN+rVV10 against rev-vdW-DF2": {"on_each_member's_sign": {"agree": 2, "disagree": 0}, "on_each_pair's_order": {"agree": 1, "disagree": 0}, "mean_difference": -0.205, "mean_absolute_difference_as_percent_of_the_mean_size": 37.3, "mean_absolute_difference_in_changes_between_members_as_percent_of_their_mean_size": 25.0}, "optB88-vdW against rev-vdW-DF2": {"on_each_member's_sign": {"agree": 2, "disagree": 0}, "on_each_pair's_order": {"agree": 1, "disagree": 0}, "mean_difference": 0.06, "mean_absolute_difference_as_percent_of_the_mean_size": 10.9, "mean_absolute_difference_in_changes_between_members_as_percent_of_their_mean_size": 20.0}, "RPBE against rev-vdW-DF2": {"on_each_member's_sign": {"agree": 2, "disagree": 0}, "on_each_pair's_order": {"agree": 0, "disagree": 1}, "mean_difference": -0.01, "mean_absolute_difference_as_percent_of_the_mean_size": 30.9, "mean_absolute_difference_in_changes_between_members_as_percent_of_their_mean_size": 170.0}}}, {"quantity": "the barrier, as the rise from the reactants to the highest of them, the top and the products, in eV", "methods_and_checks": ["Plane-wave PAW DFT. rev-vdW-DF2 made the structures and vibrations, from starts that learned potentials proposed, and r²SCAN+rVV10, optB88-vdW and RPBE are single points on those structures. optB88-vdW is close kin to rev-vdW-DF2, so their agreement shows little, and RPBE has no dispersion, so it binds large fragments too weakly. A star marks what is adsorbed. Each fragment is alone in its cell on a clean face, where a film that grows is crowded and rough. Energies are electronic, with no zero-point energy unless they say so. Against 15 barriers of small molecules on Ru, Rh, Ir and NiAl, derived from measurements (three are those of functionals that match molecular beams, one of them RPBE), the mean absolute error was 0.41 eV (46% of the mean size) in rev-vdW-DF2, 0.50 (55%) in r²SCAN+rVV10, 0.35 (39%) in optB88-vdW and 0.16 (18%) in RPBE. On average rev-vdW-DF2 put the 7 from the gas 0.56 eV (77%) too low, the 5 splittings on the surface 0.29 eV (31%) too low and the 3 recombinations 0.28 eV (22%) too high. In rev-vdW-DF2, 29 differences between them of over 0.2 eV (0.87 on average) were 58% off, and 86% had the right sign. So rev-vdW-DF2 missed our pass mark (0.2 eV and 25%, with differences under 50% off and 85% right in sign). RPBE met it. Trends between faces are barely tested. No measured case had a halogen, a precursor or a large ligand, or was on Mo or a silicide. In all 26 whole reactions that were checked against tabulated enthalpies (of metal halides, carbonyls and RuO₄), all four methods put the way from the gaseous precursor to the film too far uphill, by a mean 1.6 to 1.9 eV a molecule (47% to 57% of the mean size). Their spread doesn't show this error, and how it's shared among the steps is unknown."], "members": [{"member": "W(110)", "note": "Further bonds part past its top. WI2* is 0.16 eV higher in rev-vdW-DF2 in the lowest pose found with no bond past the usual limit.", "rev-vdW-DF2": 0.76, "r²SCAN+rVV10": 0.66, "optB88-vdW": 0.72, "RPBE": 0.66}, {"member": "tetragonal WSi₂(112)", "note": "WOI2* moves an atom of the slab by 0.93 Å, so it doesn't simply lie on the face as that was cut. O* moves distant atoms of the slab by up to 0.49 Å, so its energy may include a change of the face itself. On a rigid slab the saddle has no imaginary mode, so its lowest one is left out of the rates. ", "rev-vdW-DF2": 0.56, "r²SCAN+rVV10": 0.6, "optB88-vdW": 0.58, "RPBE": 0.47}], "agreement": {"margin": 0.05, "all methods but RPBE": {"on_each_member's_sign": {"agree": 2, "disagree": 0}, "on_each_pair's_order": {"agree": 1, "disagree": 0}}, "all methods": {"on_each_member's_sign": {"agree": 2, "disagree": 0}, "on_each_pair's_order": {"agree": 1, "disagree": 0}}, "r²SCAN+rVV10 against rev-vdW-DF2": {"on_each_member's_sign": {"agree": 2, "disagree": 0}, "on_each_pair's_order": {"agree": 1, "disagree": 0}, "mean_difference": -0.03, "mean_absolute_difference_as_percent_of_the_mean_size": 10.6, "mean_absolute_difference_in_changes_between_members_as_percent_of_their_mean_size": 70.0}, "optB88-vdW against rev-vdW-DF2": {"on_each_member's_sign": {"agree": 2, "disagree": 0}, "on_each_pair's_order": {"agree": 1, "disagree": 0}, "mean_difference": -0.01, "mean_absolute_difference_as_percent_of_the_mean_size": 4.5, "mean_absolute_difference_in_changes_between_members_as_percent_of_their_mean_size": 30.0}, "RPBE against rev-vdW-DF2": {"on_each_member's_sign": {"agree": 2, "disagree": 0}, "on_each_pair's_order": {"agree": 1, "disagree": 0}, "mean_difference": -0.095, "mean_absolute_difference_as_percent_of_the_mean_size": 14.4, "mean_absolute_difference_in_changes_between_members_as_percent_of_their_mean_size": 5.0}}}]}